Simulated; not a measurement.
{"formula": "Co2InGa", "space_group": "P4/mmm", "property": "magnetic moments under pressure", "method": {"name": "r²SCAN, from cells of slightly less and more volume with the shape and atoms relaxed, at 0 K", "program": "dft", "known_error": "In our tests of r²SCAN on three strongly magnetic metals, the net moment's fall with pressure was within 12% of the measured one in two of them, but three times too small in YFe₂, and in 29 crystals whose d ln m/d ln V was 1 or more, another meta-GGA found no magnetic order in half, and typically differed by a factor of two in the rest."}, "notes": ["The remaining notes are on the crystal's structure and ground state.", "r²SCAN puts the magnetic metals Cr, Fe and Co too low in energy beside many of their compounds, so one that has been made can seem unstable, most of all where that element is among its competing phases.", "r²SCAN can give a metal moments that are too large, or that the real one lacks, and can choose the wrong order."], "caution": "The crystal's structure or ground state is in some doubt; see the notes after the results.", "values": {"log_moment_slope_with_log_volume": 2.79, "hydrostatic_bulk_modulus_GPa": 132}, "structure": {"cell": {"a": 2.983, "c": 6.074}, "sites": [["Co", "2g", 0, 0, 0.2788], ["In", "1c", 0.5, 0.5, 0], ["Ga", "1d", 0.5, 0.5, 0.5]], "relaxed_in": "r²SCAN", "starting_structure": "a calculated one from the Alexandria database"}, "ground_state": {"method": "r²SCAN", "program": "dft", "energy_above_hull_meV_per_atom": 121, "magnetic_order": "antiferromagnetic"}, "notes_on_the_results": {"notes": ["With 2% less and more volume (steps of 0.02 in ln V), and the shape and atoms relaxed, in the same magnetic order, the pressure changes by +2.80 and −2.49 GPa, which is a bulk modulus of 132 GPa. Each 1% of volume changes a by 0.32% and c by 0.35%.", "The integral of the spin density's size, which is 0.62 μB per atom, changes by −5.61% when squeezed and by +5.54% when stretched, so d ln m/d ln V is 2.79.", "The remaining notes are on the crystal's structure and ground state.", "In its magnetic order, a distortion strains the crystal by up to 2.0%, which is averaged out in the structure that is given."]}, "run_times": {"this_property": ["r²SCAN relaxation in a fixed cell, 6 runs (8 atoms, 792 k-points, spin-polarised): from 10 s (1 step) to 21 s (3 steps) on 16 vCPUs (Intel Xeon), summing to 99 s."]}}